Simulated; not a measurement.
{"formula": "AgBiS2", "space_group": "R-3m", "property": "refractive index and optical absorption", "method": {"name": "r²SCAN by independent particles, moved to HSE06's gap, without excitons, local fields, phonons or spin–orbit coupling", "program": "dft", "known_error": "In our tests on 54 crystals with direct gaps over 1.2 eV, it missed the refractive index measured below the gap by 3% on average, while Abbe numbers were about a quarter too high, and absorption near the edge was often only half the measured."}, "notes": ["If p, d or f levels of Bi form a band edge, spin–orbit coupling mixes them, which can brighten a weak or forbidden transition, though not one that parity forbids, and can shrink the spread between polarisations.", "The onsets share the error of HSE06's gap. In our tests on 56 compounds of Tl, Pb or Bi, HSE06 without spin–orbit coupling missed the measured gap by 0.5 eV on average, and was usually too wide.", "Coordinates of k are in the reciprocal axes of the conventional cell.", "The remaining notes are on the crystal's structure and ground state.", "A measured crystal that otherwise matches it is reported with a distortion to a lower symmetry, which the calculated one lacks.", "A real form can lie above another if it is made at high pressure or temperature. DFT can also misrank two forms, as r²SCAN puts rutile above anatase, and hcp Co above bcc.", "r²SCAN puts Cu's and Ag's filled d levels too high, so such a compound's gap is typically 0.6 to 1.1 eV too narrow, and can close.", "With spin–orbit coupling a gap in r²SCAN is usually too narrow, so it needn't be nearer the real one than the gap without."], "caution": "Some of these results are doubtful; see the notes after them.", "structure": {"cell": {"a": 4.027, "c": 19.014}, "sites": [["Ag", "3a", 0, 0, 0], ["Bi", "3b", 0, 0, 0.5], ["S", "6c", 0, 0, 0.2524]], "relaxed_in": "r²SCAN", "starting_structure": "a measured one from the Crystallography Open Database"}, "values": {"refractive_index_at_long_wavelengths": 3.75, "electronic_permittivity": 14.1, "refractive_index_at_589_nm": 5.03, "refractive_index_at_589_nm_by_polarisation": {"across c": 5.28, "along c": 4.49}, "birefringence_at_long_wavelengths": 0.192, "birefringence_at_589_nm": 0.785, "abbe_number": null, "onset_of_direct_absorption_at_1_per_μm_eV": 1.85, "onset_above_band_gap_eV": 0.74, "onset_of_direct_absorption_at_10_per_μm_eV": 2.22, "direct_absorption_at_589_nm_per_μm": 2.1, "efficiency_of_an_ideal_solar_cell_0.5_μm_thick_by_direct_absorption_percent": 12.5}, "ground_state": {"method": "r²SCAN", "program": "dft", "energy_above_hull_meV_per_atom": 10, "magnetic_order": "none"}, "notes_on_the_results": {"notes": ["Every transition is moved up by 0.31 eV, which makes the least direct gap 1.85 eV, as in HSE06. The band gap in HSE06 is 1.11 eV, and without phonons nothing is absorbed between the two.", "The transition across r²SCAN's least direct gap, at a point near k = (0.06, 0, 1.44), is weak: its Kane energy 2|p|²/m is 0.94 eV, as a mean over polarisations (0.11 across c and 2.6 along c). The first transition at that point whose mean Kane energy is 1 eV or more lies 0.76 eV higher.", "Some polarisation reaches 1 per μm at 1.85 eV, and at 2.11 eV all of them do, a spread of 0.25 eV. By axis, it is first reached at 2.11 eV across c and 1.85 eV along c.", "Up to 9 eV, the mean ε₂, smoothed, has a peak of 34 at 3.0 eV.", "Light of 589 nm lies above the direct gap, so the index there is the real part of a complex one, which we haven't tested and which can change fast with the wavelength. The mean index rises by 0.7674 from 656 to 486 nm, for an Abbe number of 5.3, which doesn't count, since the crystal absorbs at or near those wavelengths.", "Sunlight (AM1.5G) offers 44.1 mA/cm² above the band gap of 1.11 eV, of which a film 500 nm thick on a mirror, with no reflection at its front, absorbs 17.3 by direct transitions. With only the radiative loss of a perfect absorber with that gap, a film's efficiency would be 12.5%. With so indirect a gap a real film also absorbs with a phonon's help, as silicon does, and could be far more efficient.", "Spin–orbit coupling, which is left out, narrows the least direct gap by 0.48 eV, and may move the onsets by as much. The absorption at 589 nm could then be much stronger. A solar cell's efficiency could be far from this one.", "The remaining notes are on the crystal's structure and ground state.", "The crystal's relaxation began in space group P-3m1 with 12 atoms in the primitive cell, and ended within 0.03 Å of the higher symmetry of space group R-3m.", "The crystal lies 10 meV per atom above another structure of this formula, one from our own calculations in space group P3_121."]}, "run_times": {"this_property": ["HSE06 single point with band energies (4 atoms, 196 k-points, bands at 6 k-points): 14 s on 16 vCPUs (AMD EPYC).", "HSE06 single point (4 atoms, 196 k-points): 13 s on 16 vCPUs (AMD EPYC).", "r²SCAN single point with independent-particle optics, 2 runs (4 atoms, 392 k-points): 6 s (1 k-point for the optics, 8 empty bands) and 80 s (18 empty bands) on 4 vCPUs (AMD EPYC).", "Together these used 13 vCPU-minutes."]}}